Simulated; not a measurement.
{"formula": "Nb2O5", "space_group": "C2/c", "property": "point defect", "of": {"defect": "O vacancy", "site": ["O", "8f", 0.1099, 0.4453, 0.9733]}, "method": {"name": "HSE06 supercell at one k-point, with the atoms relaxed from where r²SCAN left them after a search in PBEsol, and corrected for its size, with r²SCAN's changes of energy in a larger supercell of 168 atoms", "program": "VASP 6.6.1, with our DFT code for the band gap and the permittivities, and pydefect 0.10.1 for the correction", "known_error": "Seven anion vacancies' levels were 0.5 eV from measured ones on average; those tests had no larger supercell and no relaxation in the hybrid."}, "notes": ["An element's sites are numbered in the order in which the structure lists them.", "In such a compound of Nb, HSE06's gap may be too wide as well as too narrow, and the levels' depths err with it.", "The remaining notes are on the crystal's structure and ground state.", "In a wide-gap oxide of Ti, V, Nb, Ta, Mo or W, the gap in r²SCAN is typically 0 to 15% below the measured edge of absorption, by our tests."], "caution": "Some of these results are doubtful; see the notes after them.", "structure": {"cell": {"a": 12.795, "b": 4.893, "c": 5.579, "beta": 104.56}, "sites": [["Nb", "8f", 0.1403, 0.2423, 0.251], ["O", "4e", 0, 0.1058, 0.25], ["O", "8f", 0.1099, 0.4453, 0.9733], ["O", "8f", 0.2055, 0.07, 0.6281]], "relaxed_in": "r²SCAN", "starting_structure": "a measured one from the Crystallography Open Database"}, "values": {"host_band_gap_eV": 4.1, "stable_charges": [2, 1, 0], "further_charges_may_be_stable": true, "transition_levels": [{"charges": "+2/+1", "above_valence_band_eV": 3.46, "below_conduction_band_eV": 0.63}, {"charges": "+1/0", "above_valence_band_eV": null, "below_conduction_band_eV": null}], "capture_of_a_carrier": {"charge_before": 1, "captures": "hole", "zero_phonon_line_eV": 3.46, "relaxation_energy_eV": 0.99, "mean_phonon_energy_meV": 81, "huang_rhys_factor": 12.3, "classical_barrier_to_nonradiative_capture_eV": 1.54, "emission_peak_if_radiative_eV": 2.47, "emission_width_at_300_K_eV": 0.7}}, "ground_state": {"method": "r²SCAN", "program": "our DFT code", "energy_above_hull_meV_per_atom": 0, "magnetic_order": "none"}, "notes_on_the_results": {"notes": ["Charges from +2 to 0 were calculated, in a supercell of 70 atoms whose images lie 9.7 Å apart. There, at one mean-value k-point, away from Γ, VASP relaxed 17 defect structures with PBEsol, and then, with r²SCAN, the best at each charge that the defect held. A relaxation stops, often at its first step in the second functional, once it is predicted to gain under 4 meV more in the first or 8 meV in the second, and that gain is counted. One that runs out of steps may have up to 50 meV left. The size correction (after Kumagai and Oba) uses a static permittivity of 17 to 58 by axis. Each of three sites of O had its own search through the charges. The numbers here are for the site O2, on which the defect costs least in r²SCAN, to within 0.1 eV, in mid-gap.", "VASP then relaxed the perfect cell and two of the defect's structures in HSE06, on the same lattice. The perfect cell's atoms moved by up to 0.05 Å, which gained 0.19 eV, and the defect's structures were given the same moves beforehand. The valence-band top is the perfect cell's highest level, moved by r²SCAN's step from its k-point to the true top. The gap of 4.10 eV is HSE06's by our DFT code on r²SCAN's structure, plus the 0.03 eV by which relaxing widened it at the cell's k-point.", "With r²SCAN, VASP also relaxed the states that are stable or nearly so in a larger supercell, of 168 atoms whose images lie 12.8 Å apart, and corrected them likewise. That changed their energies by +0.02 eV at +2 and −0.05 eV at +1. HSE06 wasn't run in that cell, and its energies at those charges are given the same changes.", "As the Fermi level rises through the gap, the defect's charge goes from +2 to +1, then 0. (+2/+1) lies 3.46 eV above the valence-band top and 0.63 eV below the conduction-band bottom. (+1/0) isn't settled: at a charge of 0, a further electron may well be held like the one before it, but this method can't show by how much. It isn't known whether the defect can turn negative.", "Counting from the valence-band top, the study from r²SCAN's energies, in HSE06's gap of 4.07 eV on r²SCAN's structure, has (+2/+1) at 3.44 eV; (+1/0) not settled. That study's energy at a charge of +1 isn't plain r²SCAN's, whose self-interaction tends to spread a carrier. The trapped electron's energy is taken from its orbital, as calculated in the same structure without that carrier.", "At a charge of +2, its 2 nearest Nb (at first 1.78 to 2.07 Å away) move by 0.2 to 0.5 Å outwards. At a charge of +1, with one unpaired electron and 75% of the atoms' spin on one Nb, its 2 nearest Nb (at first 1.78 to 2.07 Å away) move by 0.2 to 0.4 Å outwards.", "The defect's own relaxation in HSE06 gained 0.02 eV at +2 and 0.01 eV at +1. With self-interaction taken out, the study in r²SCAN traps an electron 0.63 eV from the conduction-band bottom, at a charge of +1. Methods can differ by half an eV or more on such a carrier, even on one structure.", "At a charge of +1 the defect can capture a hole from the valence-band top, which frees 3.46 eV. The atoms then move, by 2.5 amu^½ Å in mass-weighted distance, and give 0.99 eV to phonons, so the emission peaks at 2.47 eV. Of that relaxation, 0.30 eV is the correction for the cell's size, mostly for the ions' polarisation beyond it. The motion and its forces are only those within the cell. By the forces that set off that motion, the phonons' mean energy is 81 meV, and so the Huang–Rhys factor is 12. That makes the band 0.67 eV wide at half its height in the cold, and 0.70 eV at 300 K. The two states' parabolas cross 1.5 eV up, which is the classical barrier to capture without light. Any error in HSE06's gap passes into these energies. Stiff modes rule the phonons' mean energy, so the Huang–Rhys factor is a lower bound. In our one test, HSE06 put the emission of C in GaN 0.6 eV too low.", "The levels on the other sites are only for information, and are from r²SCAN's energies in the first supercell, counted from HSE06's valence-band top. On O3 it costs 0.62 eV more in mid-gap, and has (+2/+1) at 3.59 eV; (+1/0) not settled. On O1 it costs 0.76 eV more in mid-gap, and has (+2/0) at 3.59 eV. So a lower state on another site may have been missed."]}, "run_times": {"this_property": ["Our DFT code, r²SCAN single point (14 atoms, 60 k-points): 4 s on 4 vCPUs (AMD EPYC).", "Our DFT code, HSE06 single point with band energies (14 atoms, 36 k-points, bands at 7 k-points): 54 s on 16 vCPUs (AMD EPYC).", "Our DFT code, r²SCAN single point with band energies (14 atoms, 120 k-points, bands at 4 k-points): 5 s on 4 vCPUs (AMD EPYC).", "Our DFT code, r²SCAN DFPT Γ-point phonons, permittivity and Born charges with their ground state (14 atoms, 60 k-points, 60-point k-mesh for the density and further k-points of its own for the field's response): 16 s on 16 vCPUs (AMD EPYC).", "pydefect, finite-size charge corrections, 31 runs: 2 to 5 s each on 4 vCPUs, summing to 79 s.", "Its runs, timed or not, include those on the perfect crystal, and the semilocal search for the defect's structures."]}}